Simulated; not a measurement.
{"formula": "Cu2CdSnTe2Se2", "space_group": "Fmm2", "property": "band gap", "method": {"name": "HSE06, without phonons or spin–orbit coupling, but for the values that name the coupling", "program": "dft", "known_error": "In our tests on 80 compounds of Cu or Ag, HSE06 missed the measured gap by 0.35 eV on average, and was usually too narrow."}, "notes": ["The change that spin–orbit coupling makes to the gap is from HSE06 made self-consistent with it.", "The remaining notes are on the crystal's structure and ground state.", "r²SCAN+rVV10 puts Cu's and Ag's filled d levels too high, so such a compound's gap is typically 0.6 to 1.1 eV too narrow, and can close."], "caution": "Some of these results are doubtful; see the notes after them.", "values": {"band_gap_eV": 0.49, "gap_type": "direct", "valence_top_at": "Γ", "conduction_bottom_at": "Γ", "least_direct_gap_eV": 0.49, "band_gap_with_spin_orbit_eV": 0.37, "least_direct_gap_with_spin_orbit_eV": 0.37}, "structure": {"cell": {"a": 8.509, "b": 8.541, "c": 11.839}, "sites": [["Cu", "8b", 0.25, 0.25, 0], ["Cd", "4a", 0, 0, 0.2267], ["Sn", "4a", 0, 0, 0.7333], ["Te", "8c", 0, 0.2505, 0.881], ["Se", "8d", 0.242, 0, 0.5982]], "relaxed_in": "r²SCAN+rVV10", "starting_structure": "a calculated one from the Open Quantum Materials Database"}, "ground_state": {"method": "r²SCAN+rVV10", "program": "dft", "energy_above_hull_meV_per_atom": 32, "band_gap_eV": 0.0, "band_gap_with_spin_orbit_eV": 0.0, "magnetic_order": "none"}, "notes_on_the_results": {"notes": ["In so narrow a gap the coupling may have inverted the bands, which this calculation doesn't check."]}, "run_times": {"this_property": ["HSE06 single point with band energies, 4 runs (8 atoms): from 27 s (45 k-points, bands at 3 k-points) to 51 s (75 k-points, bands at 4 k-points) on 16 vCPUs (AMD EPYC), summing to 2.4 min.", "HSE06 single point, 2 runs (8 atoms): 40 s (75 k-points) and 41 s (45 k-points) on 16 vCPUs (AMD EPYC).", "HSE06+SOC single point with band energies, 3 runs (8 atoms, 45 k-points): from 2.6 min (bands at 2 k-points) to 2.9 min (bands at 4 k-points) on 32 vCPUs (AMD EPYC), summing to 8.4 min.", "Together these used 5.5 vCPU-hours."]}}